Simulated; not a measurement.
{"formula": "CaNi2Ir3", "space_group": "P6/mmm", "property": "optical response and colour of a metal", "method": {"name": "r²SCAN", "program": "dft", "known_error": "In our tests on 21 metals, its reflectance near 633 nm missed the measured one by 4 percentage points in the median, but by 19 to 28 in copper, TiN and AuAl₂, and in an earlier test by 38 in VN."}, "notes": ["The spectrum is that of independent particles, without local fields or spin–orbit coupling. The free electrons' damping isn't calculated, but taken as 0.1 eV. The transitions between bands are smeared by 0.1 eV, and their lifetimes, which would smooth peaks and dips, are left out.", "A reflectance is a flat surface's at normal incidence, and the colour is that of its mirror reflection in daylight. They and ε are means over polarisations. The film is free-standing and has that mean ε, and the sunlight is AM1.5G. The sphere is far smaller than the wavelength, and a value for a range is a mean over photon energy. The dip is the lowest clear local minimum from 390 to 750 nm, and its place is only rough.", "The lowest plasmon is taken as the first energy at which ε₁ rises through zero with an ε₂ under 2, or under 5 if that zero is sharp. The strongest peak of energy loss can lie far higher. Over 8 eV ε₁ often grazes zero, so the plasmon can be many eV wide, and another zero could have counted. Its energy hasn't been tested against measurement."], "structure": {"cell": {"a": 5.199, "c": 4.021}, "sites": [["Ca", "1a", 0, 0, 0], ["Ni", "2c", "1/3", "2/3", 0], ["Ir", "3g", 0.5, 0, 0.5]], "relaxed_in": "r²SCAN", "starting_structure": "a calculated one from the Alexandria database"}, "values": {"unscreened_plasma_energy_of_free_electrons_eV": 4.99, "least_unscreened_plasma_energy_over_polarisations_eV": 4.21, "polarisation_of_plasmon_and_onset": "across c", "lowest_plasmon_eV": 9.75, "interband_onset_eV": null, "reflectance_percent": {"450 nm": 69, "550 nm": 66, "633 nm": 65, "650 nm": 66}, "permittivity_at_633_nm": {"ε1": -8.5, "ε2": 28}, "dip_in_reflectance": {"wavelength_nm": 600, "reflectance_percent": 64}, "interband_ε2": {"0.5 eV": 91, "0.75 eV": 67, "1 eV": 61, "1.25 eV": 46, "1.5 eV": 36, "2 eV": 28, "3 eV": 14, "5 eV": 7.4}, "plasmonic_quality_−ε1/ε2_at_633_nm": 0.3, "colour_CIELAB": {"L*": 85, "a*": 0, "b*": -3, "C*": 3}, "sunlight_absorbed_by_an_opaque_piece_percent": 29, "daylight_through_a_10_nm_film_percent": 14, "width_of_hyperbolic_range_eV": 0.0, "absorption_of_a_small_sphere_in_water_um2_per_um3": {"400 to 700 nm": 9.8, "700 to 1350 nm": 3.3}, "mean_interband_ε2_from_800_to_2500_nm": 58}, "ground_state": {"method": "r²SCAN", "program": "dft", "energy_above_hull_meV_per_atom": 71, "magnetic_order": "none"}, "notes_on_the_results": {"notes": ["The free electrons' plasma energy is 4.99 eV (5.3 across c and 4.2 along c). The plasmon is given for light polarised across c, where the crystal conducts best. That polarisation's ε₁ first rises through zero at 8.13 eV, but with an ε₂ of 2.7 that is too damped to count as a plasmon. With such a loss a zero counts only if its width is under a fifth of its energy, and this one's width is 2.78 eV. The lowest zero that is sharp, or has little loss, is the plasmon at 9.75 eV.", "Up to 8 eV, the mean ε₂ of the transitions between bands has a local peak of 7.4 at 5.0 eV. For light polarised across c, the ε₂ of the transitions between bands is already over 1 at 0.3 eV, the lowest energy that is looked at, so no onset is given. A clear window, in which it stays under 1 just above the plasmon, is looked for only where the plasmon lies under 5 eV.", "The absorption of a small sphere of it in water has no strong, clear peak between 0.5 and 5 eV, but rises to 68 μm² per μm³ by 5 eV. The sphere's plasmon needs ε₁ near −3.5 and a small ε₂.", "From 7.63 eV to 8 eV, the highest that is looked at, ε₁ is negative for one polarisation and positive for another, and that is the widest of several such stretches. But to count as hyperbolic it has to be larger in size than ε₂ in both, and no such range is 0.05 eV wide. Within that stretch it comes nearest at 7.96 eV, where ε is −0.18 + 2.9i across c and 0.15 + 3.2i along c."]}, "run_times": {"this_property": ["r²SCAN single point with independent-particle optics (6 atoms, 891 k-points, 109 bands, k·p interpolation between the k-points): 39 s on 4 vCPUs (AMD EPYC)."]}}